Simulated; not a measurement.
{"series": "Guests making the same hops into vacancies of amorphous Zr₄₁Si₁₁N₄₈, in which only the guest changes", "guest": "P", "host": "amorphous Zr₄₁Si₁₁N₄₈", "what": "One P atom on a site of Zr, hopping into a vacancy of that site's element beside it. A real glass needn't diffuse by vacancies, which can close up, above all when it's warm.", "method": "Plane-wave PAW DFT in our DFT code, in neutral cells at the host's own lattice, with a Gaussian smearing of 0.1 eV and no vibrational terms. r²SCAN relaxed the atoms to about 0.025 eV/Å, and ran climbing-image elastic bands to 0.06, at the one k-point (¼, ¼, ¼) and without the program's default test that a top has only one unstable direction. Its energies are single points with a search for lower electronic states, on a shifted 2×2×2 mesh, with a smooth cutoff centred on 510 eV, and are extrapolated to no smearing. PBEsol and RPBE have the same structures, scaled to the host's volume in that functional, with no relaxation or search of their own, so a very low barrier can come out negative. They start from r²SCAN's state, or for a foreign guest from V to Ni afresh, with a moment on it.", "search": "The learned potential PET-MAD-S 1.6 tried 24 random vacancies, each with up to three of its nearest like atoms. 19 stayed open at both ends of a hop with a barrier, and each took its easiest such hop. r²SCAN ran 11 of them for the host's own atom, and these are among those that it confirmed. So they aren't a fair sample of all its sites, and probably favour that atom over a guest. A guest starts from that atom's band. The potential also relaxed three bowed paths for it, and r²SCAN ran the lowest that went another way, if that was about as low. Other neighbours' hops, and the vacancy's way back round the guest, weren't tried.", "definitions": "The substitution energy is that of exchanging a host atom for the guest, with both elements as reservoirs. It and the binding count from any lower state to which the host relaxed once its atom was put back (host_settled_by_eV). A vacancy's formation energy is against its own element too. The binding is positive where the guest makes the vacancy cheaper to form. The barrier is the path's top over its start. The activation over the host's own atom is the guest's barrier, less that atom's on the same hop and less the binding. An element's reference is its crystal, relaxed in each functional: black P, which swells by over 30% in RPBE; hexagonal close-packed Zr. A rate is (kT/h) exp(−barrier/kT), with that prefactor assumed, for a guest that is already at the start. It ignores the hop back, and so is no rate of diffusion. Neighbours lie within 0.45 Å of the sum of the two covalent radii. Charges and volumes are Bader's, and are null where the program warned of unstable basins at or beside the guest, and for Be, whose charges proved erratic. Moments are Hirshfeld's, and in a host that is otherwise no magnet a small one on the cell alone may be an artefact. atoms_near lists those within 3.6 Å of the guest, by their x, y and z from it in Å. band is at the one k-point, and gives each image's distance of the guest from its start in Å, and its energy in eV. Of the other bands, an unfinished one was usually stopped as too high, so its top is no saddle, and one to no well ends under 0.05 eV below its top. band's_warnings are the program's own codes. estimated_change_at_a_relaxed_volume_eV comes from the pressures and the bulk modulus, and isn't included in any value.", "lab_check": "This sort of host hasn't been checked. In metallic glasses, changes between guests in the main method's mean activation over the host's own atom missed those in measured activation energies of diffusion by 105% of their size.", "known_errors": "Sites differ, and one guest's barriers in one host scatter by a median 60% of their mean. A missed path leaves a barrier too high. Twice as many bowed paths from another seed moved 48 barriers by a mean of 0.000 eV (0.0% of their mean size). Going from the one k-point to the mesh moved 1309 barriers of voids and vacancies by a mean of 0.05 eV (5% of their mean size), and a 3×3×3 mesh then moved 16 voids' barriers by a mean of 0.02 eV (1% of their mean size). VASP's r²SCAN, on the same structures, differed from 23 barriers by a mean of 0.005 eV (0.5% of their mean size). The test of a top's order left 13 voids' barriers unchanged, 12 of them in metallic glasses. Three more, in trial cells of nitrides, gave no comparison, as the repeat found a lower start. No larger cell was tried.", "the_host": {"cells": "3 periodic cells with no surface, chosen from four or five for a low energy and no strong Bragg peak, though so small a cell can be partly ordered or demixed. Learned potentials quenched them from the melt (NEP89, under 1 GPa, at about 100 and 500 K/ps; PET-MAD-S 1.6 at about 200 K/ps), with springs to keep hot anions from pairing. The learned PET-MAD-S 1.6 annealed each briefly and kept whichever of 430 or more local disturbances, swaps of unlike atoms among them, lowered it, and r²SCAN relaxed it to about zero stress. Such a glass can still settle further, and a deposited film can be more porous, less pure or crystalline.", "atoms_in_a_cell": {"N": 54, "Si": 12, "Zr": 46}, "in_r²SCAN_without_spin": {"density_g_cm3": 5.44, "one_cell's_rough_bulk_modulus_GPa": 140, "states_at_the_Fermi_level_per_eV_and_atom": 0.15}}, "over_the_hops": {"on_Zr_sites": {"substitution_energy_eV": {"count": 4, "mean": {"r²SCAN": 3.61, "PBEsol": 3.53, "RPBE": 3.39}, "r²SCAN's_range": [2.74, 4.54], "r²SCAN's_standard_error": 0.37, "methods'_agreement_beyond_0.05_eV": {"on_each_member's_sign": {"agree": 4, "disagree": 0}, "on_each_pair's_order": {"agree": 6, "disagree": 0}}}, "activation_over_the_host's_own_atom_eV": {"count": 3, "mean": {"r²SCAN": -1.02, "PBEsol": -1.15, "RPBE": -1.03}, "r²SCAN's_range": [-1.93, -0.2], "r²SCAN's_standard_error": 0.5, "methods'_agreement_beyond_0.05_eV": {"on_each_member's_sign": {"agree": 3, "disagree": 0}, "on_each_pair's_order": {"agree": 3, "disagree": 0}}}}}, "hops": [{"hop": 1, "cell": 1, "between_sites_of": "Zr", "substitution_energy_eV": {"r²SCAN": 2.74, "PBEsol": 2.74, "RPBE": 2.58}, "activation_over_the_host's_own_atom_eV": {"r²SCAN": -0.2, "PBEsol": -0.48, "RPBE": -0.32}, "barrier_of_the_host's_own_atom_eV": {"r²SCAN": 2.61, "PBEsol": 2.78, "RPBE": 2.51}, "vacancy's_formation_energy_with_no_guest_eV": {"r²SCAN": 1.91, "PBEsol": 2.04, "RPBE": 1.53}, "in_r²SCAN": {"with_no_vacancy": {"distance_from_the_site_Å": 0.5, "neighbours": {"N": {"count": 2, "shortest_Å": 1.74, "mean_Å": 1.74}, "Si": {"count": 1, "shortest_Å": 2.31, "mean_Å": 2.31}, "Zr": {"count": 3, "shortest_Å": 2.8, "mean_Å": 3.09}}, "charge_e": 0.86, "volume_Å³": 16.8, "moment_μB": 0.0}, "at_the_start": {"neighbours": {"N": {"count": 3, "shortest_Å": 1.65, "mean_Å": 1.68}, "Si": {"count": 1, "shortest_Å": 2.26, "mean_Å": 2.26}, "Zr": {"count": 1, "shortest_Å": 2.88, "mean_Å": 2.88}}, "charge_e": 2.09, "volume_Å³": 9.0, "moment_μB": 0.0, "atoms_near": "N 0.84 1.33 -0.52; N 0.92 -1.40 -0.27; N -0.44 -0.11 1.64; Si -1.90 -0.70 -1.00; Zr -0.06 -2.54 1.36; Zr -0.17 -2.70 -1.87; N -2.70 1.88 0.42; Zr 2.07 1.31 -2.32; Zr -1.84 1.80 2.26; Zr 2.11 2.73 0.53; Zr -2.89 -1.13 1.75; Zr 3.07 -1.81 -0.51"}, "at_the_top": {"neighbours": {"N": {"count": 1, "shortest_Å": 1.66, "mean_Å": 1.66}, "Si": {"count": 1, "shortest_Å": 2.39, "mean_Å": 2.39}, "Zr": {"count": 2, "shortest_Å": 3.01, "mean_Å": 3.07}}, "charge_e": 0.47, "volume_Å³": 20.3, "moment_μB": 0.0, "atoms_near": "N 1.40 -0.88 -0.20; N 0.75 1.55 -1.43; Si -0.30 0.95 2.17; Zr 0.59 2.94 0.26; Si -0.66 1.70 -2.44; Zr 2.81 -0.41 1.33; Zr 2.89 1.33 -1.45; N -2.65 -1.77 1.63; N 3.19 1.51 0.68; Zr 2.67 -1.79 -1.61"}, "moving_most_across_the_top": "N, 2.2 Å from the guest", "at_the_end": {"neighbours": {"N": {"count": 2, "shortest_Å": 1.66, "mean_Å": 1.69}, "Si": {"count": 1, "shortest_Å": 2.56, "mean_Å": 2.56}, "Zr": {"count": 2, "shortest_Å": 3.11, "mean_Å": 3.12}}, "charge_e": 1.27, "volume_Å³": 16.8, "moment_μB": 0.0}, "jump_Å": 3.22, "neighbours_left_behind": 4, "other_atoms_that_moved_over_1_Å": [], "band": [[0.0, 0.0], [0.5, 1.22], [1.0, 1.14], [1.4, 1.34], [2.1, 1.14], [2.7, 1.15], [3.3, 2.18], [3.2, 1.57]], "moved_with_spin": false, "rise_in_the_cell's_pressure_from_start_to_top_GPa": 0.41, "estimated_change_at_a_relaxed_volume_eV": {"barrier": 0.02}}, "notes_on_the_results": {"doubts": ["At the end, a host atom lies over 1 Å from its place in the hop of the host's own atom."]}}, {"hop": 2, "cell": 2, "between_sites_of": "Zr", "no_binding": "The guest's places with and without the vacancy are 1.9 Å apart, so the difference between two sites would count as binding.", "doubts": ["At the start, the guest lies over 1 Å from its place in the hop of the host's own atom."], "substitution_energy_eV": {"r²SCAN": 4.54, "PBEsol": 4.45, "RPBE": 4.3}, "barrier_of_the_host's_own_atom_eV": {"r²SCAN": 2.05, "PBEsol": 2.2, "RPBE": 1.78}, "vacancy's_formation_energy_with_no_guest_eV": {"r²SCAN": 2.21, "PBEsol": 2.77, "RPBE": 2.02}, "in_r²SCAN": {"with_no_vacancy": {"distance_from_the_site_Å": 0.6, "neighbours": {"N": {"count": 2, "shortest_Å": 1.72, "mean_Å": 1.76}, "Si": {"count": 1, "shortest_Å": 2.5, "mean_Å": 2.5}, "Zr": {"count": 5, "shortest_Å": 2.79, "mean_Å": 2.98}}, "charge_e": 1.03, "volume_Å³": 13.0, "moment_μB": 0.0, "cell's_moment_μB": 0.6}, "at_the_start": {"neighbours": {"N": {"count": 3, "shortest_Å": 1.64, "mean_Å": 1.66}, "Si": {"count": 1, "shortest_Å": 2.33, "mean_Å": 2.33}, "Zr": {"count": 2, "shortest_Å": 2.85, "mean_Å": 3.05}}, "charge_e": 2.33, "volume_Å³": 8.5, "moment_μB": 0.0, "cell's_moment_μB": 0.3, "atoms_near": "N 0.16 0.58 1.52; N 1.37 0.17 -0.90; N -0.46 -1.62 -0.18; Si -1.58 0.83 -1.50; Zr 0.69 -1.69 -2.18; Zr 2.45 0.62 2.06; Zr -2.38 -1.83 -1.32; N -0.33 -2.19 2.76; Zr -0.23 -0.22 3.55; N 2.20 2.53 1.24"}, "at_the_top": {"neighbours": {"N": {"count": 3, "shortest_Å": 1.59, "mean_Å": 1.6}, "Zr": {"count": 3, "shortest_Å": 2.83, "mean_Å": 2.95}}, "charge_e": 3.22, "volume_Å³": 5.1, "moment_μB": 0.0, "cell's_moment_μB": 0.4, "atoms_near": "N -0.28 0.91 1.27; N 0.79 0.65 -1.23; N -0.94 -1.22 -0.48; N 1.85 -1.20 0.91; Zr 0.09 -1.15 -2.58; Zr 1.90 1.15 1.84; N -0.98 -1.65 2.46; Zr 2.95 0.05 -1.10; N 1.96 -1.67 -1.88; Si -2.33 1.42 -1.99; Zr -0.82 0.34 3.29; Zr -1.83 -2.83 0.94; Zr -2.93 -1.19 -1.51; N 1.53 3.05 0.98"}, "moving_most_across_the_top": "the guest", "at_the_end": {"neighbours": {"N": {"count": 4, "shortest_Å": 1.67, "mean_Å": 1.67}, "Zr": {"count": 3, "shortest_Å": 2.82, "mean_Å": 2.87}}, "charge_e": 3.47, "volume_Å³": 3.9, "moment_μB": 0.0}, "jump_Å": 1.05, "neighbours_left_behind": 1, "other_atoms_that_moved_over_1_Å": [], "band": [[0.0, 0.0], [0.1, 0.09], [0.2, 0.37], [0.6, 0.94], [0.9, 1.16], [1.1, 0.94], [1.2, 0.72], [1.1, 0.61], [1.1, 0.55], [1.1, 0.51]], "moved_with_spin": false, "rise_in_the_cell's_pressure_from_start_to_top_GPa": 0.13, "estimated_change_at_a_relaxed_volume_eV": {"barrier": 0.01}}}, {"hop": 3, "cell": 2, "between_sites_of": "Zr", "substitution_energy_eV": {"r²SCAN": 3.42, "PBEsol": 3.41, "RPBE": 3.29}, "activation_over_the_host's_own_atom_eV": {"r²SCAN": -0.94, "PBEsol": -0.9, "RPBE": -0.92}, "barrier_of_the_host's_own_atom_eV": {"r²SCAN": 0.39, "PBEsol": 0.32, "RPBE": 0.45}, "vacancy's_formation_energy_with_no_guest_eV": {"r²SCAN": 4.47, "PBEsol": 4.95, "RPBE": 3.87}, "in_r²SCAN": {"with_no_vacancy": {"distance_from_the_site_Å": 0.7, "neighbours": {"N": {"count": 3, "shortest_Å": 1.66, "mean_Å": 1.68}, "Zr": {"count": 5, "shortest_Å": 2.7, "mean_Å": 2.9}}, "charge_e": 2.22, "volume_Å³": 9.0, "moment_μB": 0.0}, "at_the_start": {"neighbours": {"N": {"count": 2, "shortest_Å": 1.62, "mean_Å": 1.62}, "Zr": {"count": 3, "shortest_Å": 2.63, "mean_Å": 2.88}}, "charge_e": 1.73, "volume_Å³": 13.0, "moment_μB": 0.0, "atoms_near": "N -0.60 -0.20 1.50; N 1.62 -0.01 0.05; Zr -1.77 -0.36 -1.91; N 0.12 -1.55 -2.35; N 0.35 2.80 0.73; Zr 1.64 -1.79 1.70; Zr -0.36 1.69 2.51; N 1.07 -2.92 -0.01; Zr 2.05 -2.03 -1.60; Zr 2.37 2.08 1.00; N 1.55 1.96 -2.59"}, "at_the_top": {"neighbours": {"N": {"count": 2, "shortest_Å": 1.62, "mean_Å": 1.64}, "Zr": {"count": 3, "shortest_Å": 2.62, "mean_Å": 2.74}}, "charge_e": 1.79, "volume_Å³": 12.3, "moment_μB": 0.0, "atoms_near": "N -0.26 0.52 1.52; N 0.72 -1.50 0.07; N 2.28 0.77 0.06; N 0.33 -0.59 -2.39; Zr -1.63 0.57 -1.97; Zr 1.87 -0.67 1.84; Zr 2.29 -0.96 -1.47; N -2.96 -0.68 -1.23; Zr -0.19 2.52 2.35; Zr -1.13 -0.44 3.23; N -2.48 -1.64 2.00"}, "moving_most_across_the_top": "N, 2.4 Å from the guest", "at_the_end": {"neighbours": {"N": {"count": 2, "shortest_Å": 1.61, "mean_Å": 1.62}, "Zr": {"count": 4, "shortest_Å": 2.61, "mean_Å": 2.96}}, "charge_e": 1.88, "volume_Å³": 12.5, "moment_μB": 0.0}, "jump_Å": 1.39, "neighbours_left_behind": 2, "other_atoms_that_moved_over_1_Å": [], "band": [[0.0, 0.0], [0.2, 0.06], [0.3, 0.11], [0.5, -0.07], [0.7, -0.3], [0.8, -0.28], [0.8, 0.06], [0.9, 0.3], [1.1, 0.09], [1.3, -0.19], [1.4, -0.26]], "band's_warnings": ["neb_end_point"], "moved_with_spin": false, "rise_in_the_cell's_pressure_from_start_to_top_GPa": -0.38, "estimated_change_at_a_relaxed_volume_eV": {"barrier": 0.0}}}, {"hop": 4, "cell": 3, "between_sites_of": "Zr", "doubts": ["Some of these results are doubtful; see the notes after them."], "substitution_energy_eV": {"r²SCAN": 3.75, "PBEsol": 3.52, "RPBE": 3.41}, "activation_over_the_host's_own_atom_eV": {"r²SCAN": -1.93, "PBEsol": -2.08, "RPBE": -1.85}, "barrier_of_the_host's_own_atom_eV": {"r²SCAN": 2.83, "PBEsol": 2.83, "RPBE": 2.58}, "vacancy's_formation_energy_with_no_guest_eV": {"r²SCAN": 5.22, "PBEsol": 5.4, "RPBE": 4.23}, "host_settled_by_eV": {"r²SCAN": 0.12}, "in_r²SCAN": {"with_no_vacancy": {"distance_from_the_site_Å": 0.7, "neighbours": {"N": {"count": 3, "shortest_Å": 1.68, "mean_Å": 1.69}, "Zr": {"count": 3, "shortest_Å": 2.66, "mean_Å": 2.89}}, "charge_e": 2.19, "volume_Å³": 11.5, "moment_μB": 0.0}, "at_the_start": {"neighbours": {"N": {"count": 3, "shortest_Å": 1.65, "mean_Å": 1.68}, "Zr": {"count": 2, "shortest_Å": 2.69, "mean_Å": 2.74}}, "charge_e": 2.24, "volume_Å³": 11.4, "moment_μB": 0.0, "atoms_near": "N 0.65 1.27 0.83; N -1.28 -0.49 0.95; N 1.25 -1.18 0.19; Zr -2.45 -0.77 -0.80; Zr 1.44 -0.24 2.37; N 1.12 1.18 -2.38; N -1.58 -0.76 -2.72; Zr 1.04 -3.34 0.04; N -0.76 -3.25 1.23; Zr 1.82 2.66 1.52"}, "at_the_top": {"neighbours": {"N": {"count": 2, "shortest_Å": 1.61, "mean_Å": 1.61}, "Zr": {"count": 2, "shortest_Å": 3.0, "mean_Å": 3.04}}, "charge_e": 1.96, "volume_Å³": 14.3, "moment_μB": 0.0, "atoms_near": "N 0.78 0.84 1.13; N -1.19 -0.89 0.64; N 1.82 -1.76 0.38; N 1.51 0.73 -2.38; Zr -2.48 -1.41 -0.94; Zr 1.87 -0.75 2.32; N -1.28 -1.23 -2.62; Zr 2.15 2.23 1.63; Zr -0.45 0.72 -3.40"}, "moving_most_across_the_top": "the guest", "at_the_end": {"neighbours": {"N": {"count": 3, "shortest_Å": 1.69, "mean_Å": 1.73}, "Zr": {"count": 1, "shortest_Å": 2.87, "mean_Å": 2.87}}, "charge_e": 2.16, "volume_Å³": 12.3, "moment_μB": 0.0, "cell's_moment_μB": 0.5}, "jump_Å": 2.51, "neighbours_left_behind": 3, "other_atoms_that_moved_over_1_Å": ["N 1.7", "N 1.2", "Si 1.1", "N 1.1", "N 1.0"], "band": [[0.0, 0.0], [0.6, 0.57], [1.2, 0.42], [1.2, 0.42], [1.2, -0.27], [1.2, 0.3], [1.1, 0.4], [1.2, 0.21], [1.7, 0.03], [2.5, -0.36], [2.5, 0.14]], "band's_warnings": ["neb_end_point"], "moved_with_spin": false, "rise_in_the_cell's_pressure_from_start_to_top_GPa": 0.23, "estimated_change_at_a_relaxed_volume_eV": {"barrier": -0.03}}, "notes_on_the_results": {"doubts": ["Between its ends the band dips 0.4 eV below both, so the barrier isn't that of leaving the lowest state on the way.", "At the end, a host atom lies over 1 Å from its place in the hop of the host's own atom."]}}], "run_times": ["r²SCAN relaxations and elastic bands in our DFT code, for a hop into a vacancy, 4 runs (111 atoms): 23 to 46 s each on one H200.", "searches for lower electronic states, and single points in r²SCAN, PBEsol and RPBE, in our DFT code, 7 runs (111 to 112 atoms): 25 to 129 s each on one H200.", "a search for paths on the learned potential PET-MAD-S 1.6, 4 runs (111 atoms): 626 to 759 s each on 4 vCPUs (AMD EPYC).", "r²SCAN relaxations and elastic bands in our DFT code, for a hop into a vacancy, 4 runs (111 atoms): 33 to 58 s each on one H100.", "searches for lower electronic states, and single points in r²SCAN, PBEsol and RPBE, in our DFT code, 9 runs (111 to 112 atoms): 27 to 98 s each on one H100.", "r²SCAN relaxations in our DFT code, of a guest on the host's site, 4 runs (112 atoms): 200 to 224 s each on 8 vCPUs (AMD EPYC 9755).", "r²SCAN relaxation of an element's crystal in our DFT code, 2 runs (2 to 4 atoms): 12 to 27 s each on 8 vCPUs (AMD EPYC).", "PBEsol relaxation of an element's crystal in our DFT code, 2 runs (2 to 4 atoms): 8 to 21 s each on 8 vCPUs (AMD EPYC).", "RPBE relaxation of an element's crystal in our DFT code, 2 runs (2 to 4 atoms): 9 to 36 s each on 8 vCPUs (AMD EPYC)."]}